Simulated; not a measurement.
{"formula": "La5CuPb3", "space_group": "P6_3/mcm", "property": "orbital make-up of the electronic states", "method": {"name": "r²SCAN, with Löwdin's projections of the states", "program": "our DFT code", "known_error": "In our tests on 61 crystals, our DFT code and VASP agreed within 0.05 eV on a centre and 1 point on a share nine times in ten, but another choice of orbitals often changes a share by 10 to 60% of itself, and typically moves a centre by 0.1 eV, or by 0.3 for an early metal's d and 0.7 for a metal's p."}, "notes": ["Our DFT code projects the states on free atoms' orbitals, made orthogonal by Löwdin's method, and our own script averages over energy, so counts and shares are approximate.", "A shell's centre is the mean energy of the middle 80% of its filled states, over all its element's atoms, and its marks are the means around their 10% and 90% points. Its count includes its share of the bonds, so a formally empty shell has one too.", "Energies are from the Fermi level, and states are counted down to −12 eV, or −17 for La 5d, Pb 6s and Pb 6p. A shell may have gaps between its marks, so its centre is a mean and needn't be a level. Weight in a distant band can pull a mark far out, and the centre too.", "Densities of states are of both spins, and are converged to about 5%, except beside narrow peaks and in dips. Those at the Fermi level are averaged over about 0.1 eV, so beside a steep edge they take in its tail.", "The rest of the states lies in shells that aren't named, such as most elements' outer s, or in no orbital, as between the atoms. Most metals' empty p shells aren't projected on, so their neighbours' counts and shares take in part of that weight.", "The d shell of La is wide enough to take in part of the neighbours' states, so its weight in the filled states and at the Fermi level can be too high.", "The f shell of La is empty in the free atom, so its count is mixed in from other states, and its weight in the filled states and at the Fermi level depends much on the projection.", "These states are calculated without spin–orbit coupling, which would split Pb 6p.", "The remaining notes are on the crystal's structure and ground state.", "r²SCAN can give a metal moments that are too large, or that the real one lacks, and can choose the wrong order."], "values": {"filled_shells": {"La 5d": {"electrons_per_atom": 2.1, "centre_eV": -1.53, "lower_mark_eV": -5.4, "upper_mark_eV": -0.3}, "La 4f": {"electrons_per_atom": 0.1, "centre_eV": -1.19, "lower_mark_eV": -3.5, "upper_mark_eV": -0.3}, "Cu 3d": {"electrons_per_atom": 9.7, "centre_eV": -3.16, "lower_mark_eV": -3.3, "upper_mark_eV": -2.8}, "Pb 6s": {"electrons_per_atom": 1.5, "centre_eV": -8.28, "lower_mark_eV": -8.6, "upper_mark_eV": -7.5}, "Pb 6p": {"electrons_per_atom": 3.0, "centre_eV": -1.46, "lower_mark_eV": -2.6, "upper_mark_eV": -0.6}}, "states_at_the_fermi_level_per_eV_per_atom": 0.67, "mean_states_per_eV_per_atom_in_ranges_from_the_fermi_level": {"−1.5 to 0 eV": 0.87, "−0.3 to 0 eV": 0.53, "0 to 0.3 eV": 0.95, "0 to 1.5 eV": 1.07}, "shares_at_the_fermi_level_percent": {"La 5d": 78, "Pb 6p": 7, "La 4f": 6, "Cu 3d": 1, "Pb 6s": 1, "the rest": 7}, "states_at_the_fermi_level_per_eV_per_atom_of_its_element": {"La 5d": 0.95, "La 4f": 0.073, "Cu 3d": 0.05, "Pb 6s": 0.012, "Pb 6p": 0.15}}, "structure": {"cell": {"a": 9.749, "c": 7.054}, "sites": [["La", "4d", "1/3", "2/3", 0], ["La", "6g", 0.2571, 0, 0.25], ["Cu", "2b", 0, 0, 0], ["Pb", "6g", 0.6148, 0, 0.25]], "relaxed_in": "r²SCAN", "starting_structure": "a calculated one from the Materials Project"}, "ground_state": {"method": "r²SCAN", "program": "our DFT code", "energy_above_hull_meV_per_atom": 38, "magnetic_order": "ferromagnetic"}, "notes_on_the_results": {"notes": ["Within 1.5 eV of the Fermi level the density of states, per eV and atom and averaged over about 0.1 eV, is highest (2.00) at the upper end of that range. Within 1.5 eV of the Fermi level it is lowest (0.53) at −0.15 eV."]}, "run_times": {"this_property": ["Our DFT code, r²SCAN single point with density of states (18 atoms, 5×5×5 k-mesh, 640-point k-mesh for the density of states, spin-polarised): 2.0 min on 16 vCPUs (AMD EPYC)."]}}